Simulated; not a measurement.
{"formula": "ZrTiIr2Sb2", "space_group": "Pm", "property": "spin–orbit splittings at the band edges", "method": {"name": "r²SCAN with spin–orbit coupling", "program": "dft", "known_error": "In our tests on 11 semiconductors with no atom heavier than tellurium, r²SCAN's split-off energies were typically 5% under the measured ones (in Carrier and Wei, arXiv:cond-mat/0403409), while its gaps are usually too narrow, and its spin splittings have had only one test against measurement (Sakano et al., arXiv:1205.3005)."}, "notes": ["The bands, and so the gap, were made self-consistent with spin–orbit coupling, with no atom moved.", "Coordinates of k are in the reciprocal axes of the conventional cell.", "The remaining notes are on the crystal's structure and ground state.", "The gap in r²SCAN is typically 20 to 30% too narrow, by our tests.", "With spin–orbit coupling a gap in r²SCAN is usually too narrow, so it needn't be nearer the real one than the gap without."], "caution": "Some of these results are doubtful; see the notes after them.", "structure": {"cell": {"a": 8.819, "b": 4.411, "c": 13.226, "beta": 109.46}, "sites": [["Zr", "1a", 0, 0, 0], ["Zr", "1a", 0.2511, 0, 0.4985], ["Zr", "1a", 0.5016, 0, -0.0001], ["Zr", "1b", 0.1245, 0.5, 0.7482], ["Ti", "1a", 0.7476, 0, 0.4962], ["Ti", "1b", 0.3769, 0.5, 0.2499], ["Ti", "1b", 0.6246, 0.5, 0.7461], ["Ti", "1b", 0.8746, 0.5, 0.2501], ["Ir", "1a", 0.1871, 0, 0.8744], ["Ir", "1a", 0.441, 0, 0.3713], ["Ir", "1a", 0.6868, 0, 0.8693], ["Ir", "1a", 0.9323, 0, 0.3726], ["Ir", "1b", 0.0644, 0.5, 0.1301], ["Ir", "1b", 0.3196, 0.5, 0.6249], ["Ir", "1b", 0.5667, 0.5, 0.1292], ["Ir", "1b", 0.806, 0.5, 0.6193], ["Sb", "1a", 0.1257, 0, 0.2513], ["Sb", "1a", 0.3784, 0, 0.7487], ["Sb", "1a", 0.6266, 0, 0.2504], ["Sb", "1a", 0.8695, 0, 0.744], ["Sb", "1b", 0.2521, 0.5, 0.0035], ["Sb", "1b", 0.5017, 0.5, 0.4954], ["Sb", "1b", 0.7507, 0.5, 0.9987], ["Sb", "1b", 0.9957, 0.5, 0.4966]], "relaxed_in": "r²SCAN", "starting_structure": "a calculated one from the Open Quantum Materials Database"}, "values": {"r²SCAN_gap_without_the_coupling_eV": 1.21, "r²SCAN_gap_with_the_coupling_eV": 1.07, "valence_top_at": "Γ", "conduction_bottom_at": "zone-boundary point k = (0, 0.5, 0.5)", "valence_spin_splitting_meV": 0, "conduction_spin_splitting_meV": 0, "conduction_spin_splitting_coefficient_α_eV_Å": "under 0.05"}, "ground_state": {"method": "r²SCAN", "program": "dft", "energy_above_hull_meV_per_atom": 12, "magnetic_order": "none"}, "notes_on_the_results": {"notes": ["Without the coupling, the valence edge at Γ has three levels within 3.5 meV. With it, the second pair of levels there lies 1.7 meV lower than the first, and the third 384 meV lower. The closest fit to one threefold level has a split-off energy of 383 meV. That doesn't count as a value, since without the coupling another level lies only 240 meV beyond them, and may be among those pairs.", "Without the coupling, the conduction edge isn't a threefold level that lies clear of the other bands, so it gets no split-off energy.", "Spins at the valence edge: the band's two branches lie within 1 meV of each other. At Γ the level is fourfold, or nearly, so no one linear coefficient describes it.", "Spins at the conduction edge: the band's two branches lie within 1 meV of each other. Near the zone-boundary point k = (0, 0.5, 0.5) they have no splitting that is linear in k, or one with a coefficient under 0.05 eV Å. The fit gives about 0.020, which is too small to be resolved here.", "The remaining notes are on the crystal's structure and ground state.", "The ground state's band edges weren't searched for again with spin–orbit coupling, so its gap with that may be too wide."]}, "run_times": {"this_property": ["r²SCAN+SOC single point with band energies (24 atoms, 18 k-points, with a search for the band edges over many further k-points): 4.2 min on 16 vCPUs (AMD EPYC)."]}}